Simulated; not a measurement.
{"formula": "MgSnVCl6", "space_group": "P-31c", "property": "orbital make-up of the electronic states", "method": {"name": "r²SCAN+U (U = 1 eV on V), with Löwdin's projections of the states", "program": "our DFT code", "known_error": "In our tests on eleven compounds of Cr to Ni, VASP's U, which acts on other orbitals than our DFT code's, gave the d states 1 to 9 points more of the valence edge, in one made the lowest empty state another band's, and moved the d states' centre up by up to 0.4 eV and the anion's p down by up to 0.6 in the five where those were compared, while another choice of orbitals often changes a share by 10 to 60% of itself."}, "notes": ["Our DFT code projects the states on free atoms' orbitals, made orthogonal by Löwdin's method, and our own script averages over energy, so counts and shares are approximate.", "A shell's centre is the mean energy of the middle 80% of its filled states, over all its element's atoms, and its marks are the means around their 10% and 90% points. Its count includes its share of the bonds, so a formally empty shell has one too.", "Energies are from the valence-band top, and states are counted down to −17 eV. A shell may have gaps between its marks, so its centre is a mean and needn't be a level. Weight in a distant band can pull a mark far out, and the centre too.", "The U lowers the filled states of the shell that it acts on and raises the empty ones, so these figures depend on its size.", "The shares of the highest filled and the lowest empty state are means over any states that are degenerate with them. Those within 0.3 eV can differ, since a flatter band nearby can outweigh that state.", "The rest of the states lies in shells that aren't named, such as most elements' outer s, or in no orbital, as between the atoms. Most metals' empty p shells aren't projected on, so their neighbours' counts and shares take in part of that weight.", "These states are calculated without spin–orbit coupling, which would split Sn 5p.", "The remaining notes are on the crystal's structure and ground state.", "In our tests on five chlorides and bromides, the gap in r²SCAN with a U was up to 1.5 eV too narrow.", "With spin–orbit coupling a gap in r²SCAN+U is usually too narrow, so it needn't be nearer the real one than the gap without.", "r²SCAN+U can choose the wrong magnetic order, or give one to a crystal that really has none."], "values": {"filled_shells": {"Sn 5s": {"electrons_per_atom": 2.0, "centre_eV": -5.5, "lower_mark_eV": -7.9, "upper_mark_eV": -1.4}, "Sn 5p": {"electrons_per_atom": 1.2, "centre_eV": null, "lower_mark_eV": null, "upper_mark_eV": -3.1}, "V 3d": {"electrons_per_atom": 3.6, "centre_eV": -0.86, "lower_mark_eV": -4.2, "upper_mark_eV": 0.0}, "Cl 3p": {"electrons_per_atom": 5.6, "centre_eV": -3.59, "lower_mark_eV": -5.1, "upper_mark_eV": -2.3}}, "shares_within_0.3_eV_of_the_valence_band_top_percent": {"V 3d": 85, "Cl 3p": 12, "Sn 5p": 1, "Sn 5s": 1, "the rest": 1}, "shares_within_0.3_eV_of_the_conduction_band_bottom_percent": {"Sn 5p": 54, "V 3d": 26, "Cl 3p": 6, "the rest": 14}, "shares_of_the_highest_filled_state_percent": {"V 3d": 78, "Cl 3p": 15, "Sn 5s": 3, "Sn 5p": 2, "the rest": 1}, "shares_of_the_lowest_empty_state_percent": {"Sn 5p": 56, "V 3d": 24, "Cl 3p": 4, "the rest": 16}}, "structure": {"cell": {"a": 6.456, "c": 12.286}, "sites": [["Mg", "2c", "1/3", "2/3", 0.25], ["Sn", "2b", 0, 0, 0], ["V", "2d", "2/3", "1/3", 0.25], ["Cl", "12i", 0.0007, 0.3616, 0.6353]], "relaxed_in": "r²SCAN+U (U = 1 eV on V)", "starting_structure": "a calculated one from the Alexandria database"}, "ground_state": {"method": "r²SCAN+U", "program": "our DFT code", "energy_above_hull_meV_per_atom": 32, "magnetic_order": "antiferromagnetic"}, "notes_on_the_results": {"notes": ["Part of Sn 5p lies far down, among the s bands, which pull its lower mark down to −15.8 eV, and can pull its centre too, which comes out at −6.06 eV, so neither is given as a value."]}, "run_times": {"this_property": ["Our DFT code, r²SCAN+U single point with density of states (18 atoms, 75 k-points, 500-point k-mesh for the density of states, spin-polarised): 2.1 min on 16 vCPUs (Intel Xeon)."]}}